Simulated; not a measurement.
{"formula": "Ta5Nb4Al", "space_group": "C2/m", "property": "electric field gradients and quadrupole couplings", "method": {"name": "r²SCAN", "program": "dft", "known_error": "In our tests on 74 crystals, 83 quadrupole couplings of various elements lay typically 10% from the measured ones, and within 25% four times in five, though small ones can be far off."}, "notes": ["The gradients are for atoms at rest. Vzz is the tensor's principal value of largest size. A coupling is the size of eQVzz/h, for the isotope's tabulated quadrupole moment Q (Stone, IAEA, INDC(NDS)-0833, 2021). A site's number counts its element's sites in the structure's order.", "Spin–orbit coupling is left out, which can move the gradients at and beside Ta. In our tests it moved some heavy elements' by next to nothing, and Bi's in Bi₂Se₃ by over half."], "caution": "Some of these results are doubtful; see the notes after them.", "values": {"sites": {"Ta1": {"Vzz_1e21_V_per_m2": -10.9, "asymmetry": 0.51, "isotope": "181Ta", "quadrupole_coupling_size_MHz": 838, "highest_NQR_line_MHz": 175}, "Ta2": {"Vzz_1e21_V_per_m2": 9.4, "asymmetry": 0.05, "isotope": "181Ta", "quadrupole_coupling_size_MHz": 721, "highest_NQR_line_MHz": 154}, "Ta3": {"Vzz_1e21_V_per_m2": -3.81, "asymmetry": 0.17, "isotope": "181Ta", "quadrupole_coupling_size_MHz": 292, "highest_NQR_line_MHz": 62.3}, "Nb1": {"Vzz_1e21_V_per_m2": -1.61, "asymmetry": 0.76, "isotope": "93Nb", "quadrupole_coupling_size_MHz": 12.5, "highest_NQR_line_MHz": 1.98}, "Nb2": {"Vzz_1e21_V_per_m2": -3.86, "asymmetry": 0.21, "isotope": "93Nb", "quadrupole_coupling_size_MHz": 29.9, "highest_NQR_line_MHz": 4.96}, "Al": {"Vzz_1e21_V_per_m2": -0.61, "asymmetry": 0.96, "Vzz_axis": "at 14° to its shortest bond (to Ta)", "isotope": "27Al", "quadrupole_coupling_size_MHz": 2.15, "highest_NQR_line_MHz": 0.571}}}, "structure": {"cell": {"a": 13.794, "b": 4.611, "c": 5.633, "beta": 97.38}, "sites": [["Ta", "2a", 0, 0, 0], ["Ta", "4i", 0.2026, 0, 0.9018], ["Ta", "4i", 0.4009, 0, 0.2829], ["Nb", "4i", 0.199, 0, 0.4006], ["Nb", "4i", 0.402, 0, 0.786], ["Al", "2c", 0, 0, 0.5]], "relaxed_in": "r²SCAN", "starting_structure": "a calculated one from the Alexandria database"}, "ground_state": {"method": "r²SCAN", "program": "dft", "energy_above_hull_meV_per_atom": 56, "magnetic_order": "none"}, "notes_on_the_results": {"notes": ["By Löwdin's projections, Al's p orbital along the axis of Vzz holds 0.87 electrons, and the two across it 0.86 each on average. These counts move charge from anions to cations, so they compare only between sites with like neighbours, and to about 0.03 electron. In our tests an imbalance of under 0.2 electron followed the gradient poorly.", "At Ta1, Ta2, Ta3, Nb1 and Nb2, a coarser mesh of k-points may change the gradient by up to a quarter, or by 0.04 × 10²¹ V/m² where it is small.", "Where the asymmetry is near 1, Vzz's sign and axis say little."]}, "run_times": {"this_property": ["r²SCAN single point with electric field gradients, 2 runs (10 atoms): 17 s (1,152 k-points) and 33 s (2,376 k-points) on 16 vCPUs (AMD EPYC).", "r²SCAN single point (10 atoms, 576 k-points): 23 s on 16 vCPUs (AMD EPYC).", "Together these used 19 vCPU-minutes."]}}